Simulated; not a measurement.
{"formula": "MnFe2Pd5", "space_group": "Pbam", "property": "electric field gradients and quadrupole couplings", "method": {"name": "r²SCAN", "program": "our DFT code", "known_error": "In our tests on 74 crystals, none a known magnet or with a U, 83 quadrupole couplings lay typically 10% from the measured ones, but small ones can be far off, and in four salts with nearly degenerate d orbitals Fe's Mössbauer splittings were mostly 1.6 to 3 times too large."}, "notes": ["The gradients are for atoms at rest. Vzz is the tensor's principal value of largest size. A coupling is the size of eQVzz/h, for the isotope's tabulated quadrupole moment Q (Stone, IAEA, INDC(NDS)-0833, 2021). A site's number counts its element's sites in the structure's order.", "The gradients are those of the magnetic state, whose order, uneven filling of the orbitals or slight distortion can give a site a gradient or an asymmetry that the structure's symmetry forbids. Where it makes a site's atoms differ, the largest is given. An NQR line leaves out the hyperfine field of that order, which would split it.", "The remaining notes are on the crystal's structure and ground state.", "r²SCAN puts the magnetic metals Cr, Fe and Co too low in energy beside many of their compounds, so one that has been made can seem unstable, most of all where that element is among its competing phases.", "A non-collinear magnetic order, of which none was calculated, may be lower.", "r²SCAN can give a metal moments that are too large, or that the real one lacks, and can choose the wrong order."], "caution": "Some of these results are doubtful; see the notes after them.", "values": {"sites": {"Mn": {"Vzz_1e21_V_per_m2": 1.94, "asymmetry": 0.49, "Vzz_axis": "at 79° to its shortest bond (to Pd)", "isotope": "55Mn", "quadrupole_coupling_size_MHz": 15.5, "highest_NQR_line_MHz": 4.45}, "Fe": {"Vzz_1e21_V_per_m2": 5.19, "asymmetry": 0.31}, "Pd1": {"Vzz_1e21_V_per_m2": 6.69, "asymmetry": 0.52, "isotope": "105Pd", "quadrupole_coupling_size_MHz": 107, "highest_NQR_line_MHz": 30.6}, "Pd2": {"Vzz_1e21_V_per_m2": -4.78, "asymmetry": 0.45, "isotope": "105Pd", "quadrupole_coupling_size_MHz": 76.3, "highest_NQR_line_MHz": 22.1}, "Pd3": {"Vzz_1e21_V_per_m2": 3.17, "asymmetry": 0.74, "isotope": "105Pd", "quadrupole_coupling_size_MHz": 50.5, "highest_NQR_line_MHz": 14.0}}}, "structure": {"cell": {"a": 5.384, "b": 10.66, "c": 4.018}, "sites": [["Mn", "2a", 0, 0, 0], ["Fe", "4h", 0.2013, 0.3652, 0.5], ["Pd", "2c", 0, 0.5, 0], ["Pd", "4g", 0.0582, 0.7567, 0], ["Pd", "4h", 0.209, 0.115, 0.5]], "relaxed_in": "r²SCAN", "starting_structure": "a calculated one from the Alexandria database"}, "ground_state": {"method": "r²SCAN", "program": "our DFT code", "energy_above_hull_meV_per_atom": 37, "magnetic_order": "antiferromagnetic"}, "notes_on_the_results": {"notes": ["By Löwdin's projections, Mn's d orbitals hold 5.43 electrons, and dxy + dx²−y² − (dxz + dyz)/2 − dz² is +0.03, with z along the axis of Vzz. These counts move charge from anions to cations, so they compare only between sites with like neighbours, and to about 0.03 electron. A positive imbalance makes Vzz more positive, but uneven p orbitals, which aren't counted, often outweigh it.", "The gradient at Pd1, Pd2 and Pd3 is what is left of large parts that cancel. In our repeats of gradients over 0.3 × 10²¹ V/m² that passed our other checks, our DFT code's and VASP's sizes differed by over a quarter at 3 of 36 sites of Pd and 12 of 55 of Pt.", "At Fe, Pd1, Pd2 and Pd3, a coarser mesh of k-points may change the gradient by up to a quarter, or by 0.04 × 10²¹ V/m² where it is small.", "The remaining notes are on the crystal's structure and ground state.", "In its magnetic order, a distortion shifts atoms by up to 0.02 Å, which is averaged out in the structure that is given."]}, "run_times": {"this_property": ["Our DFT code, r²SCAN single point with electric field gradients, 2 runs (32 atoms, spin-polarised): 5.1 min (108 k-points) and 8.2 min (240 k-points) on 16 vCPUs (Intel Xeon).", "Our DFT code, r²SCAN single point (32 atoms, 200 k-points, spin-polarised): 8.0 min on 16 vCPUs (Intel Xeon).", "Together these used 5.7 vCPU-hours."]}}